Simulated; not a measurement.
{"formula": "AlAsO4", "space_group": "P3_121", "property": "point defect", "of": {"defect": "Al on As's site"}, "method": {"name": "r²SCAN supercell at one k-point, searched from several starting structures in PBEsol, corrected for its size, and set against HSE06's band edges", "program": "VASP 6.6.1, with our DFT code for the band edges and the permittivity, and pydefect 0.10.1 for the correction", "known_error": "This sort of defect wasn't checked systematically, but donors' levels deeper than 0.1 eV were 0.4 eV from measured ones on average, and anion vacancies' 0.6 eV, and localised holes were up to 0.8 eV too deep; formation energies were 0.5 eV off for Schottky and Frenkel pairs, nearly all in halides, and a like calculation of neutral oxygen vacancies was 0.8 eV off."}, "notes": ["Charges from +2 to −2 were calculated, in a supercell of 72 atoms whose images lie 10.1 Å apart. There, at one k-point, VASP relaxed 16 defect structures with PBEsol, and then, with r²SCAN, the best at each charge that the defect held. A relaxation stops, often at its first step in the second functional, once it is predicted to gain under 4 meV more in the first or 8 meV in the second, and that gain is counted. One that runs out of steps may have up to 50 meV left. The size correction (after Kumagai and Oba) uses a static permittivity of 4.9 to 5.0 by axis.", "The remaining notes are on the crystal's structure and ground state.", "The gap in r²SCAN is typically 20 to 30% too narrow, by our tests."], "caution": "Some of these results are doubtful; see the notes after them.", "values": {"host_band_gap_eV": 6.28, "stable_charges": [0, -1, -2], "further_charges_may_be_stable": true, "transition_levels": [{"charges": "0/-1", "above_valence_band_eV": null, "below_conduction_band_eV": null}, {"charges": "-1/-2", "above_valence_band_eV": 4.47, "below_conduction_band_eV": 1.81, "kind": "hole localised at the defect"}], "formation_energy_with_fermi_level_at_valence_band_top_eV": {"0": null, "-1": 6.6, "-2": 11.07}, "formation_energy_with_fermi_level_in_mid_gap_eV": 3.46, "growth_for_these_energies": {"favours_the_defect": "most", "chemical_potentials_from_elements_at_0_K_eV": {"Al": -6.62, "As": -2.03}, "in_equilibrium_with": ["O₂ gas at 1000 K and 1 bar", "solid Al₂O₃ from the Materials Project"]}, "opposite_growth": {"chemical_potentials_from_elements_at_0_K_eV": {"Al": -7.13, "As": -1.51}, "in_equilibrium_with": ["solid AsO₂ from the Materials Project"], "adds_to_formation_energy_eV": 1.03}, "unpaired_electrons": {"0": 2, "-1": 1, "-2": 0}, "capture_of_a_carrier": {"charge_before": -1, "captures": "electron", "zero_phonon_line_eV": 1.81, "relaxation_energy_eV": 1.12, "mean_phonon_energy_meV": 77, "huang_rhys_factor": 14.5, "classical_barrier_to_nonradiative_capture_eV": 0.11, "emission_peak_if_radiative_eV": null, "emission_width_at_300_K_eV": null}}, "structure": {"cell": {"a": 5.035, "c": 11.265}, "sites": [["Al", "3a", 0.4576, 0, "1/3"], ["As", "3b", 0.4557, 0, "5/6"], ["O", "6c", 0.1087, 0.7019, 0.2809], ["O", "6c", 0.1178, 0.7138, 0.7866]], "relaxed_in": "r²SCAN", "starting_structure": "a measured one from the Crystallography Open Database"}, "ground_state": {"method": "r²SCAN", "program": "our DFT code", "energy_above_hull_meV_per_atom": 0, "magnetic_order": "none"}, "notes_on_the_results": {"notes": ["Aligned by the mean electrostatic potential, HSE06's valence-band top lies 0.87 eV below r²SCAN's, and its conduction-band bottom 0.40 eV above r²SCAN's, whose gap is 5.01 eV with the supercell's settings. Unless it is said below, a deep level stays put while those edges move, so its depth changes by that edge's shift.", "At the level (−1/−2) the hole is localised on a single O (one with 2 Al neighbours). Its energy is taken from the orbital that it empties, in the distorted cell with that orbital filled, since r²SCAN would spread it out, and moves with the valence-band top from r²SCAN to HSE06.", "At a charge of −2, it has 4 O at 1.75 Å, where As had 4 O at 1.67 Å. At a charge of 0, with two unpaired electrons and 89% of the atoms' spin on four O, it has 4 O at 1.73 Å, where As had 4 O at 1.67 Å. At a charge of +1, with three unpaired electrons and 80% of the atoms' spin on four O, it has 4 O at 1.73 to 1.76 Å, where As had 4 O at 1.67 Å. At a charge of −1 the defect has the localised hole. 72% of its orbital is on one O, with 21% on another O nearby. The first O's 2 bonds to Al, of 1.67 to 1.75 Å, lengthen by 0.07 Å.", "At a charge of −1 the defect can capture an electron from the conduction-band bottom, which frees 1.81 eV. The atoms then move, by 2.3 amu^½ Å in mass-weighted distance, and give 1.12 eV to phonons, so the emission peaks at 0.70 eV. Of that relaxation, 0.38 eV is the correction for the cell's size, mostly for the ions' polarisation beyond it. The motion and its forces are only those within the cell. By the forces that set off that motion, the phonons' mean energy is 77 meV, and so the Huang–Rhys factor is 15. That makes the band 0.69 eV wide at half its height in the cold, and 0.73 eV at 300 K. The two states' parabolas cross 0.11 eV up, which is the classical barrier to capture without light. Any error in HSE06's gap passes into these energies. Stiff modes rule the phonons' mean energy, so the Huang–Rhys factor is a lower bound. The electron is taken from its band's edge, though by this method it first traps itself in this crystal, by 0.63 eV, which would lower the zero-phonon line by as much. By these energies so much of what the capture frees goes to phonons that it would hardly give light, so its peak and width are only for information. In our tests in GaN, this method's emission peaks were 0.15 to 0.9 eV too low.", "At a charge of +1, but for the move of the valence-band top to HSE06's, holes are bound hardly more deeply than in the perfect crystal, if at all, and may lie on the host. So that charge isn't counted. At a charge of 0 the second hole comes out 2.88 eV less deep than the first, but from plain r²SCAN, which tends to spread such carriers. So that charge may well lie lower, and its energy and levels aren't settled. By this method a hole also traps itself in the perfect crystal, by 0.84 eV, so no more than the rest of its depth binds it to the defect. Whether a charge more positive than 0 is stable isn't known, since that turns on an energy that this method can't give.", "These numbers aren't settled, and are only for information. With the Fermi level at the valence-band top, the formation energy came out at 4.01 eV at a charge of +1 and 5.01 eV at 0. Counted from the valence-band top, the runs put the level (+1/0) at 1.00 eV and the level (0/−1) at 1.59 eV.", "O₂ is taken as no richer than at 1000 K and 1 bar, and all else is at 0 K. With the Fermi level less than 0.75 eV below the conduction-band bottom its energy is below zero, so it would form until it had pushed the Fermi level back.", "The size correction reaches 1.5 eV, so the energy at a charge of −2 is less sure. Each charge's spin was chosen in PBEsol, at a k-point that splits degenerate levels, so a higher one may be the true one. Only the nearest neighbours are listed, so longer bonds may be left out. HSE06 often makes so wide a gap too narrow, by a few tenths of an eV or, in the widest, by over 2 eV, so levels may lie further from one edge or both than is given, and one just inside the true gap may be missed. The edges' error also passes into the formation energies of charged states, and of those with a shallow or localised carrier."]}, "run_times": {"this_property": ["Our DFT code, r²SCAN single point (18 atoms, 50 k-points): 6 s on 4 vCPUs (Intel Xeon).", "Our DFT code, HSE06 single point with band energies (18 atoms, 36 k-points, bands at 1 k-point): 31 s on 16 vCPUs (Intel Xeon).", "Our DFT code, r²SCAN single point with band energies (18 atoms, 72 k-points, bands at 4 k-points): 9 s on 4 vCPUs (Intel Xeon).", "Our DFT code, r²SCAN DFPT Γ-point phonons, permittivity and Born charges with their ground state (18 atoms, 50 k-points, 72-point k-mesh for the field's response in a reduced basis): 7.9 min on 16 vCPUs (Intel Xeon).", "pydefect, finite-size charge corrections, 24 runs: 2 to 4 s each on 4 vCPUs, summing to 71 s.", "Its runs, timed or not, include those on the perfect crystal, and any on an element, but not those behind its hull of competing phases."]}}